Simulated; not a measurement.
{"formula": "BaRuGe2", "space_group": "P2_1/m", "property": "relaxed structure and formation energy", "method": {"name": "r²SCAN", "program": "dft", "known_error": "On alloys and other crystals with few anions or none in our tests, it missed measured formation enthalpies by 0.05 eV per atom and volumes by 1.5% on average. Its competing phases and elements may have used any of our builds. Put on one zero, their energies agreed within 0.13 meV per atom in nine of ten, but about one magnetic run in fifty ended in another state."}, "notes": ["A learned potential took the relaxation's first steps, and DFT finished it. No distortion of lower symmetry was looked for, except any that an order of spins or orbitals brings, so the crystal may be unstable against one.", "The hull is built from a list of measured and predicted phases of these elements, in the same method. Most of those were relaxed by a learned potential and then loosely by DFT, which in a few left the potential's cell as it was.", "In our tests the cohesive energies of 22 transition metals missed by 0.4 eV per atom on average, and a compound carries its elements' errors in proportion.", "The states at the Fermi level are averaged over about 0.1 eV.", "A label such as Ge1 counts that element's sites, in the structure's order.", "The formation energy is relative to bcc Ba, hcp Ru and diamond Ge.", "Our list of phases has no other structure of this formula, so none was compared."], "caution": "Some of these results are doubtful; see the notes after them.", "structure": {"cell": {"a": 4.819, "b": 4.451, "c": 8.677, "beta": 104.3}, "sites": [["Ba", "2e", 0.0957, 0.25, 0.1971], ["Ru", "2e", 0.3722, 0.25, 0.6057], ["Ge", "2e", 0.4514, 0.25, 0.8977], ["Ge", "2e", 0.8094, 0.25, 0.502]], "relaxed_in": "r²SCAN", "before_relaxation": {"source": "a calculated one from the Alexandria database", "space_group": "P2_1/m", "cell": {"a": 4.839, "b": 4.499, "c": 8.743, "beta": 104.26}, "sites": [["Ba", "2e", 0.0962, 0.25, 0.1979], ["Ru", "2e", 0.372, 0.25, 0.6052], ["Ge", "2e", 0.4523, 0.25, 0.8975], ["Ge", "2e", 0.8101, 0.25, 0.5016]]}}, "values": {"formation_energy_eV_per_atom": -0.458, "energy_above_hull_meV_per_atom": 115, "cohesive_energy_eV_per_atom": 4.48, "band_gap_eV": 0.0, "states_at_fermi_level_per_eV_per_atom": 0.51, "unenhanced_sommerfeld_coefficient_mJ_per_K2_per_mol_of_atoms": 1.19, "density_g_per_cm3": 7.06, "volume_Å3_per_atom": 22.55, "magnetic_order": "none", "dimensions_of_bonding": 3, "is_polar": false, "nearest_neighbours_Å": {"Ru–Ge": 2.47, "Ba–Ge": 3.27}, "neighbours": {"Ba": "10 Ge at 3.27 to 3.79 Å, 5 Ru (1 at 3.47, 2 at 3.51 and 2 at 3.86 Å) and 2 Ba at 3.99 Å", "Ru": "5 Ge (1 at 2.47, 3 at 2.49 and 1 at 2.64 Å), 2 Ru at 3.31 Å and 3 Ba (1 at 3.47 and 2 at 3.51 Å)", "Ge1": "1 Ru at 2.47 Å, 2 Ge at 2.81 Å and 6 Ba at 3.36 to 3.52 Å", "Ge2": "4 Ru (3 at 2.49 and 1 at 2.64 Å), 4 Ge (2 at 2.89 and 2 at 3.71 Å) and 4 Ba (1 at 3.27, 2 at 3.37 and 1 at 3.79 Å)"}, "lowest_mixture_of_other_formulas": [{"formula": "BaRu2Ge2", "space_group": "Fddd", "share_of_atoms": 0.625, "formation_energy_eV_per_atom": -0.538, "structure_is_from": "the Materials Project"}, {"formula": "BaGe2", "space_group": "Pnma", "share_of_atoms": 0.375, "formation_energy_eV_per_atom": -0.631, "structure_is_from": "the Materials Project"}], "energy_above_that_mixture_meV_per_atom": 115}, "notes_on_the_results": {"notes": ["In a separate calculation of its elastic constants at 0 K, a strain lowered the structure's energy, so it came out mechanically unstable. These values are for it undistorted.", "No lower state came from starting with parallel or opposed spins."]}, "run_times": {"relaxation_and_ground_state": ["The learned potential PET-MAD, first guess at the structure, which DFT may not use (8 atoms): 15 s on 4 vCPUs (AMD EPYC).", "r²SCAN single point, 7 runs (8 atoms): from 7 s (192 k-points, light settings) to 37 s (196 k-points, spin-polarised, light settings) on 4 vCPUs, summing to 1.9 min.", "r²SCAN single point, 5 runs: from 8 s to 14 s (both of those: 16 atoms, 96 k-points, spin-polarised, light settings) on 16 vCPUs (AMD EPYC), summing to 57 s.", "r²SCAN relaxation (8 atoms, 252 k-points, 9 steps): 17 s on 16 vCPUs (AMD EPYC).", "r²SCAN single point with band energies (8 atoms, 270 k-points, bands at 348 k-points): 9 s on 16 vCPUs (AMD EPYC).", "Together these used 31 vCPU-minutes."]}}